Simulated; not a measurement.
{"formula": "Sr2ZnHfS5", "space_group": "Cmc2_1", "property": "band gap", "method": {"name": "HSE06, without phonons or spin–orbit coupling, but for the values that name the coupling", "program": "dft", "known_error": "In our tests on 150 semiconductors to which it gave 1 to 4 eV, HSE06 missed the measured gap by 0.3 eV on average, and was up to about 1 eV too narrow in ionic ones."}, "notes": ["The change that spin–orbit coupling makes to the gap is from HSE06 made self-consistent with it.", "Coordinates of k are in the reciprocal axes of the conventional cell."], "structure": {"cell": {"a": 3.875, "b": 17.241, "c": 12.283}, "sites": [["Sr", "4a", 0, 0.1078, 0], ["Sr", "4a", 0, 0.1255, 0.3705], ["Zn", "4a", 0, 0.4447, 0.237], ["Hf", "4a", 0, 0.2109, 0.6643], ["S", "4a", 0, 0.0612, 0.6338], ["S", "4a", 0, 0.2845, 0.0247], ["S", "4a", 0, 0.3037, 0.3048], ["S", "4a", 0, 0.3539, 0.6794], ["S", "4a", 0, 0.4999, 0.4023]], "relaxed_in": "r²SCAN", "starting_structure": "a calculated one from the Alexandria database"}, "values": {"band_gap_eV": 1.92, "gap_type": "indirect", "valence_top_at": "Γ", "conduction_bottom_at": "zone-boundary point k = (0, 1, 0)", "least_direct_gap_eV": 2.0, "least_direct_gap_at": "Γ", "band_gap_with_spin_orbit_eV": 1.91, "least_direct_gap_with_spin_orbit_eV": 2.0}, "ground_state": {"method": "r²SCAN", "program": "dft", "energy_above_hull_meV_per_atom": 24, "band_gap_eV": 1.38, "band_gap_with_spin_orbit_eV": 1.37, "magnetic_order": "none"}, "run_times": {"this_property": ["HSE06 single point with band energies (18 atoms, 81 k-points, bands at 3 k-points): 62 s on 32 vCPUs (AMD EPYC).", "HSE06 single point with band energies (18 atoms, 10 k-points, bands at 1 k-point): 26 s on 16 vCPUs (AMD EPYC).", "HSE06+SOC single point with band energies (18 atoms, 10 k-points, bands at 1 k-point): 89 s on 32 vCPUs (AMD EPYC).", "Together these used 87 vCPU-minutes."]}}